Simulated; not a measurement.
{"film": "amorphous In–Ga–Zn oxide (In:Ga:Zn = 5:1:3)", "defect": "one added H", "series": "Added H atoms in amorphous In–Ga–Zn oxide (In:Ga:Zn = 5:1:3), from site to site", "method": "Plane-wave PAW DFT in our DFT code, at the one k-point (¼, ¼, ¼) and at the film's own fixed lattice. r²SCAN found the structures, with the middle of a smooth cutoff at 330 eV in the searches and then at 540 eV. HSE06, DD-PBE0 and HISS are single points at those structures, at 510 eV. DD-PBE0 has 1/ε∞ = 0.255 of exact exchange, by the film's calculated ε∞, and HISS is a double range-separated hybrid. An even number of electrons was relaxed without spin, and then tested for a lower magnetic state in r²SCAN, but in the hybrids only at saddles with a narrow gap. \"HSE06, relaxed\" is no single point, but has each structure converged again in HSE06. At each charge DFT relaxed starting structures about the site, and for a full shell that stayed there a learned potential proposed more. The lowest form at the site was taken, which needn't be the lowest in the cell. Where hops were searched, it then settled, step by step, into any lower minimum that it reaches with its electrons kept, either over less than 0.2 eV or, if that minimum is no hop away, by a way no higher than its lowest hop. Values are for the settled form unless they say otherwise. H was searched throughout one sphere, of radius 3.5 Å about an O, so its forms lie at different places. At +1 it's a hydroxyl. At −1 it was searched as H⁻ on metal, and separately as a hydroxyl beside two electrons that metals trap within 4.2 Å of the H, and a level takes the lower of those in each method unless it says otherwise. That second search mostly began by drawing two metals together as the O between them made way. It had no learned potential, hops or settling, so how fast its form arises is unknown, and charge 0 wasn't started from it. A hop moves an O or H by over 1.5 Å to another site, or changes what an H is bonded to. It keeps any trapped electrons at every minimum and saddle on its way, and in r²SCAN has a barrier back of at least 0.15 eV. Its barrier is r²SCAN's highest saddle over the start, with no zero-point energy or correction for images. Where it has several, those within 0.1 eV of that one were tested too, and some lower ones, as where its prefactor is large. Its rate adds the waiting time over any of them that lengthens the wait by a quarter or more in some method. An untested one may still be the slowest. A rate is along that one way, and counts no time in any minimum but the start. A hop's end may fall further. A single hop may be undone, so these aren't the activation energies of diffusion. Climbing-image nudged elastic bands (NEBs) ran towards the likeliest neighbouring minima. A saddle was sought at each hump, and any that converged was relaxed down both sides, until saddles, or NEBs with no hump, joined the two ends, or a few rounds had run. The lowest hops found are given, with each sort of end in turn. Rates are from harmonic transition-state theory with quantum modes and no thermal expansion, times Skodje and Truhlar's tunnelling factor for a parabolic barrier. A prefactor is one saddle's rate divided by exp(−barrier/kT), so it includes the zero-point energy, which the barrier leaves out. Every method's rate has r²SCAN's prefactor, in which any other mode within 15 cm⁻¹ of zero counts as 15. The modes are the whole cell's, at the lower cutoff. Structures and charges are r²SCAN's. In, Ga and Zn count as bonded to O within 2.65, 2.35 and 2.5 Å, and to H within 2.45, 2.2 and 2.25. A bond to O is broken or made if it passes that by 0.15 Å on both sides. Coordinates are in Å from the O, the vacant site, the H or the middle of two H.", "film's_making": "The film is modelled by 6 cubic, periodic and stoichiometric cells of 168 atoms, with no surface and no hydrogen of their own. A learned potential cooled each from a melt, at 10 K/ps from 1,900 to 700 K, at no pressure. 2 more of this film's cells were dropped for beginning to crystallise. r²SCAN relaxed the cells to zero pressure, though a cube keeps a shear stress of about 1 GPa, and aged them: it put a vacancy (neutral, and +2) or a proton at each O, or a hydride beside each metal atom, relaxed, undid that and relaxed again, and kept any form that was over 0.04 eV lower with no O–O or metal–metal bond. A wider search can still find lower ones. A sputtered or ALD film isn't made so, and its structure may differ.", "known_errors": "At 34 sites r²SCAN's search was repeated with twice the effort and another seed. Of their 50 lowest barriers, 37 stayed within 0.05 eV. The rest moved by a median of 24%, and three several-fold, mostly as the defect began in another form. At the full cutoff and with opposite finite differences, 12 hops' r²SCAN prefactors moved by 0.08 of a decade (root mean square; 20%), but the harmonic approximation itself wasn't tested. Converged again in cells eight times as large, in r²SCAN at the lower cutoff, 61 barriers moved by 0.10 eV (root mean square; 12% of their mean), and most where the defect rearranges the film widely. Nine more had saddles whose filled level lay over r²SCAN's conduction edge or within 0.3 eV of it, and at least four of those ionised. Even with their electrons kept at the defect, the nine fell by 25% on average (17% in HSE06 at those structures), and two by over 75%. At the same structures, 31 r²SCAN barriers differed in VASP by 0.05 eV (root mean square; 6%). Against the RPA at the same structures, 36 barriers of defects with H were on average 12% lower in r²SCAN, and 7 to 8% in HSE06 and DD-PBE0, while HISS's scattered by 12%. For 24 of bare vacancies, the root mean square difference was 5% in HSE06 and DD-PBE0, 10% in r²SCAN and 14% in HISS. ", "lab_check": "We found no measurement of single hops in a film, or of H⁻'s, so only H⁺'s long-range diffusion was tested. For H⁺ in crystalline In₂O₃, HSE06's diffusivity at 450 °C was 6 times the measured one, within our bar of 30 times, but its activation energy was 44% (0.21 eV) too high, which misses our bar of 25%. In amorphous InGaZnO₄, HSE06's diffusivity (a geometric mean of eight cells) was off from four measured ones by a factor of 12 (from the logarithms' root mean square), within the bar of 30, being about 12 times too low at 100 °C and 19 times too high at 400. Its activation energy was 54% (0.44 eV) over the slope through those four, which misses the bar of 25%, and the other methods' were 46 to 68% over. The search was widened after the first comparison, in which HSE06 had a factor of 14 and 61%. The four are from one study, by way of a later paper's figure, of films rich in H whose ratio we took to be 1:1:1, and don't lie on one line: deuterium's slope up to 200 °C is 0.89 eV, and H's from 300 °C is 1.29. In crystalline ZnO, where we set no bar as measured slopes disagree, HSE06's diffusivity at 300 °C was about 85 times two measured ones, which traps may lower. Models of films' anneals and transistors' drift that were built on like calculations have missed their tests against measurements.", "cell": {"atoms": "In40 Ga8 Zn24 O96", "side_Å": 12.96, "film's_density_g/cm³": 6.31}, "site": "cell 3, site 125, an O that was chosen at random, apart from its cell's others", "charges": [{"charge": "+1", "start": {"hydrogen_is": "a hydroxyl", "hydrogen": [{"nearest_O_Å": 1.001, "next_O_Å": 1.71, "between_those_O_Å": 2.7, "nearest_O's_metals": "Ga at 1.96 Å (4 O), In at 2.27 Å (6 O), In at 2.30 Å (6 O)", "Bader_charge_e": 0.62}]}, "search": "31 relaxations at neighbouring places, 71 NEBs and 97 saddles", "hops": [{"hop": "the proton moves to another O", "saddles_on_the_way": 2, "at_the_highest": "H turns on its O", "H_moves_Å": [2.86], "film's_change": {"furthest_move": "Zn by 0.84 Å", "move_over_0.5_Å": "1 Zn", "bonds_broken": "1 Zn–O", "bonds_made": "1 Zn–O"}, "saddle": {"its_unstable_mode_moves_most": "H", "hydrogen": [{"nearest_O_Å": 0.977, "next_O_Å": 1.96, "between_those_O_Å": 2.81, "nearest_O's_metals": "Zn at 2.03 Å (4 O), In at 2.32 Å (6 O), In at 2.32 Å (5 O)", "Bader_charge_e": 0.59}], "atoms_within_3.5_Å_of_the_moving_H_xyz": "H 0.00 0.00 0.00; O 0.72 -0.65 -0.14; O -1.89 0.36 -0.32; Zn 1.46 0.54 -1.62; In 0.51 -1.79 1.87; In -1.92 0.24 1.85; O 1.51 2.00 0.99; O -1.48 -1.92 1.24; In -1.94 -1.81 -0.76; In -1.38 2.07 -1.71; O -0.21 -0.25 3.07; O 0.21 1.27 -2.81; O -1.10 2.11 2.14; In 2.71 -1.77 -0.49", "imaginary_wavenumber_cm⁻¹": 367}, "end": {"hydrogen_is": "a hydroxyl", "hydrogen": [{"nearest_O_Å": 0.968, "next_O_Å": 2.21, "between_those_O_Å": 2.77, "nearest_O's_metals": "Zn at 1.99 Å (4 O), In at 2.20 Å (6 O), In at 2.29 Å (5 O)", "Bader_charge_e": 0.57}]}, "end_over_the_start_eV": {"r²SCAN": 0.55, "HSE06": 0.56, "DD-PBE0": 0.57, "HISS": 0.62, "HSE06, relaxed": 0.56}, "barrier_eV": {"r²SCAN": 0.71, "HSE06": 0.74, "DD-PBE0": 0.75, "HISS": 0.79, "HSE06, relaxed": 0.74}, "barrier's_range_across_methods": {"eV": 0.09, "percent_of_their_mean": 12}, "zero-point_change_eV": -0.05, "rates": {"100 °C": {"prefactor_THz": 79.0, "log10_of_the_rate_per_second": {"r²SCAN": 4.3, "HSE06": 3.8, "DD-PBE0": 3.8, "HISS": 3.2, "HSE06, relaxed": 3.9}, "range_in_decades": 1.2, "H's_rate_over_D's": 1.4}, "250 °C": {"prefactor_THz": 73.0, "log10_of_the_rate_per_second": {"r²SCAN": 7.0, "HSE06": 6.7, "DD-PBE0": 6.7, "HISS": 6.2, "HSE06, relaxed": 6.7}, "range_in_decades": 0.8, "H's_rate_over_D's": 1.3}, "400 °C": {"prefactor_THz": 72.0, "log10_of_the_rate_per_second": {"r²SCAN": 8.6, "HSE06": 8.3, "DD-PBE0": 8.3, "HISS": 7.9, "HSE06, relaxed": 8.3}, "range_in_decades": 0.6, "H's_rate_over_D's": 1.3}}}, {"hop": "the proton moves to another O", "saddles_on_the_way": 2, "H_moves_Å": [2.16], "film's_change": {"furthest_move": "O by 0.44 Å"}, "saddle": {"its_unstable_mode_moves_most": "H", "hydrogen": [{"nearest_O_Å": 1.168, "next_O_Å": 1.26, "between_those_O_Å": 2.4, "nearest_O's_metals": "Ga at 1.91 Å (4 O), In at 2.30 Å (6 O), In at 2.36 Å (6 O)", "Bader_charge_e": 0.6}], "atoms_within_3.5_Å_of_the_moving_H_xyz": "H 0.00 0.00 0.00; O -0.68 0.42 -0.85; O 0.39 -0.51 1.09; In -1.66 0.29 1.29; In 1.38 0.84 -1.80; O 2.32 1.23 0.01; In 1.55 -2.10 0.38; O 1.57 -1.60 -1.66; In 1.57 1.07 2.04; Ga -1.31 2.09 -1.52; O -0.44 1.99 2.07; O -2.57 -1.75 1.17; O 0.37 2.71 -1.89; O -1.53 -2.35 -2.07; O -3.44 0.59 0.17", "imaginary_wavenumber_cm⁻¹": 678}, "end": {"hydrogen_is": "a hydroxyl", "hydrogen": [{"nearest_O_Å": 0.987, "next_O_Å": 1.72, "between_those_O_Å": 2.61, "nearest_O's_metals": "In at 2.15 Å (5 O), In at 2.26 Å (6 O), In at 2.32 Å (6 O)", "Bader_charge_e": 0.58}]}, "end_over_the_start_eV": {"r²SCAN": 0.57, "HSE06": 0.65, "DD-PBE0": 0.65, "HISS": 0.75, "HSE06, relaxed": 0.63}, "barrier_eV": {"r²SCAN": 0.82, "HSE06": 0.89, "DD-PBE0": 0.9, "HISS": 1.02, "HSE06, relaxed": 0.88}, "barrier's_range_across_methods": {"eV": 0.2, "percent_of_their_mean": 22}, "zero-point_change_eV": -0.14, "other_saddles_that_slow_it": [{"over_r²SCAN's_highest_eV": {"r²SCAN": -0.11, "HSE06": -0.11, "DD-PBE0": -0.12, "HISS": -0.12}, "imaginary_wavenumber_cm⁻¹": 184, "zero-point_change_eV": -0.05, "prefactor_THz": {"100 °C": 110.0, "250 °C": 100.0, "400 °C": 100.0}}], "rates": {"100 °C": {"prefactor_THz": 2800.0, "log10_of_the_rate_per_second": {"r²SCAN": 4.1, "HSE06": 3.1, "DD-PBE0": 3.0, "HISS": 1.5, "HSE06, relaxed": 3.3}, "range_in_decades": 2.6, "H's_rate_over_D's": 2.1}, "250 °C": {"prefactor_THz": 1100.0, "log10_of_the_rate_per_second": {"r²SCAN": 6.8, "HSE06": 6.1, "DD-PBE0": 6.1, "HISS": 5.0, "HSE06, relaxed": 6.3}, "range_in_decades": 1.9, "H's_rate_over_D's": 1.7}, "400 °C": {"prefactor_THz": 670.0, "log10_of_the_rate_per_second": {"r²SCAN": 8.4, "HSE06": 7.8, "DD-PBE0": 7.8, "HISS": 6.9, "HSE06, relaxed": 8.0}, "range_in_decades": 1.5, "H's_rate_over_D's": 1.5}}, "notes": ["Its rates, and H's over D's (in r²SCAN), count the other saddle given too, while the barrier and the prefactor beside them are those of r²SCAN's highest alone. A height over it is from single points at both saddles, as the search left them, with spin tested only at a narrow gap. Relaxed HSE06 takes HSE06's."]}, {"hop": "the proton moves to another O", "saddles_on_the_way": 3, "at_the_highest": "a rearrangement on the way", "H_moves_Å": [2.4], "film's_change": {"furthest_move": "O by 1.07 Å", "move_over_0.5_Å": "1 O and 1 Zn", "bonds_broken": "1 In–O and 1 Zn–O", "bonds_made": "1 Zn–O"}, "saddle": {"its_unstable_mode_moves_most": "O", "hydrogen": [{"nearest_O_Å": 0.977, "next_O_Å": 2.17, "between_those_O_Å": 3.09, "nearest_O's_metals": "Ga at 1.92 Å (4 O), In at 2.20 Å (5 O), In at 2.60 Å (6 O)", "Bader_charge_e": 0.58}], "moving_O's_metals": "Ga at 1.82 Å (4 O), In at 2.09 Å (6 O), Zn at 2.30 Å (5 O), In at 2.62 Å (6 O)", "atoms_within_3.5_Å_of_the_moving_O_xyz": "O 0.00 0.00 0.00; Ga 0.99 0.66 1.38; In -1.49 -1.12 -0.95; H -0.90 -0.87 1.77; Zn 1.08 -2.02 0.01; In 1.38 0.03 -2.23; O 0.26 -1.86 -1.86; O 1.55 -1.05 1.97; O 2.63 -1.03 -0.82; O -2.01 0.48 -2.25; O 2.65 1.22 0.95; O 0.08 1.69 2.56; O -1.23 -0.89 2.68; O 0.37 1.83 -2.61; O -2.07 -2.73 0.50; O -2.72 1.44 1.64; Ga -1.57 0.98 2.97", "imaginary_wavenumber_cm⁻¹": 79}, "end": {"hydrogen_is": "a hydroxyl", "hydrogen": [{"nearest_O_Å": 1.001, "next_O_Å": 1.69, "between_those_O_Å": 2.65, "nearest_O's_metals": "Ga at 1.92 Å (4 O), In at 2.13 Å (6 O), Zn at 2.43 Å (5 O)", "Bader_charge_e": 0.6}]}, "end_over_the_start_eV": {"r²SCAN": 0.65, "HSE06": 0.62, "DD-PBE0": 0.62, "HISS": 0.62, "HSE06, relaxed": 0.61}, "barrier_eV": {"r²SCAN": 0.85, "HSE06": 0.85, "DD-PBE0": 0.86, "HISS": 0.89, "HSE06, relaxed": 0.86}, "barrier's_range_across_methods": {"eV": 0.05, "percent_of_their_mean": 5}, "zero-point_change_eV": -0.01, "rates": {"100 °C": {"prefactor_THz": 9.3, "log10_of_the_rate_per_second": {"r²SCAN": 1.5, "HSE06": 1.4, "DD-PBE0": 1.4, "HISS": 0.9, "HSE06, relaxed": 1.4}, "range_in_decades": 0.6, "H's_rate_over_D's": 0.9}, "250 °C": {"prefactor_THz": 10.0, "log10_of_the_rate_per_second": {"r²SCAN": 4.9, "HSE06": 4.8, "DD-PBE0": 4.8, "HISS": 4.4, "HSE06, relaxed": 4.8}, "range_in_decades": 0.4, "H's_rate_over_D's": 0.9}, "400 °C": {"prefactor_THz": 11.0, "log10_of_the_rate_per_second": {"r²SCAN": 6.7, "HSE06": 6.7, "DD-PBE0": 6.6, "HISS": 6.4, "HSE06, relaxed": 6.7}, "range_in_decades": 0.3, "H's_rate_over_D's": 0.9}}}], "notes": ["It also shifts to and from a neighbouring place, over less than 0.2 eV and with too low a barrier back to count as a hop."]}, {"charge": "−1", "start": {"hydrogen_is": "H on metal", "hydrogen": [{"nearest_O_Å": 2.452, "its_metals": "In at 2.00 Å (5 O), In at 2.05 Å (5 O), In at 2.29 Å (5 O)", "Bader_charge_e": -0.47}]}, "search": "42 relaxations at neighbouring places, 15 NEBs and 22 saddles", "ionising": "It can give electrons to the conduction band, as it becomes a hydroxyl. In r²SCAN the lowest such way found has its top 1.02 eV over the start. That is only an upper bound, and has no rate, since the band lies well over its true edge at this k-point. That way is lower than any hop that was found at this charge, so in r²SCAN it would probably ionise first.", "hops": [{"hop": "H moves among the metals", "saddles_on_the_way": 1, "H_moves_Å": [3.75], "film's_change": {"furthest_move": "O by 1.50 Å", "move_over_0.5_Å": "2 O", "bonds_broken": "2 In–O and 1 Zn–O", "bonds_made": "1 In–O"}, "saddle": {"its_unstable_mode_moves_most": "H", "hydrogen": [{"nearest_O_Å": 2.156, "its_metals": "In at 1.71 Å (4 O), In at 2.38 Å (5 O)", "Bader_charge_e": -0.33}], "atoms_within_3.5_Å_of_the_moving_H_xyz": "H 0.00 0.00 0.00; In 0.38 -0.61 1.55; O 1.19 -0.97 -1.51; O -0.10 1.44 -1.88; In -0.77 -0.53 -2.19; O -1.34 0.84 1.80; In 1.91 0.98 -1.24; O -2.57 -1.06 -1.30; O 2.26 0.28 2.06; O 1.51 -2.52 1.34; Zn -1.64 2.67 1.31; Ga -2.92 -0.02 1.78", "imaginary_wavenumber_cm⁻¹": 377}, "end": {"hydrogen_is": "H on metal", "hydrogen": [{"nearest_O_Å": 2.442, "its_metals": "In at 1.73 Å (4 O)", "Bader_charge_e": -0.36}]}, "end_over_the_start_eV": {"r²SCAN": 0.12, "HSE06": -0.05, "DD-PBE0": -0.06, "HISS": -0.29, "HSE06, relaxed": -0.06}, "barrier_eV": {"r²SCAN": 1.15, "HSE06": 1.02, "DD-PBE0": 1.02, "HISS": 0.9, "HSE06, relaxed": 1.01}, "barrier's_range_across_methods": {"eV": 0.25, "percent_of_their_mean": 25}, "zero-point_change_eV": 0.05, "rates": {"100 °C": {"prefactor_THz": 5.1, "log10_of_the_rate_per_second": {"r²SCAN": -2.9, "HSE06": -1.0, "DD-PBE0": -1.0, "HISS": 0.6, "HSE06, relaxed": -1.0}, "range_in_decades": 3.4, "H's_rate_over_D's": 1.2}, "250 °C": {"prefactor_THz": 7.6, "log10_of_the_rate_per_second": {"r²SCAN": 1.8, "HSE06": 3.1, "DD-PBE0": 3.1, "HISS": 4.2, "HSE06, relaxed": 3.1}, "range_in_decades": 2.5, "H's_rate_over_D's": 1.2}, "400 °C": {"prefactor_THz": 9.3, "log10_of_the_rate_per_second": {"r²SCAN": 4.3, "HSE06": 5.4, "DD-PBE0": 5.4, "HISS": 6.2, "HSE06, relaxed": 5.4}, "range_in_decades": 1.9, "H's_rate_over_D's": 1.2}}}], "notes": ["It also shifts to and from a neighbouring place, over less than 0.2 eV and with too low a barrier back to count as a hop."]}], "note_on_the_runs": "A run of rough relaxations has up to four, with the time of all and the steps of the longest.", "run_times": ["rough r²SCAN relaxations of a search, in our DFT code, 20 runs (169 atoms): 70 to 643 s each on 8 vCPUs (AMD EPYC).", "rough r²SCAN bands, with their saddles and descents, in our DFT code, 86 runs (169 atoms): 88 to 2,728 s each on 8 vCPUs (AMD EPYC, Intel Xeon).", "r²SCAN saddle search and single point, in our DFT code, 5 runs (169 atoms): 203 to 1,142 s each on 8 vCPUs (AMD EPYC, Intel Xeon).", "single points in HSE06, DD-PBE0, HISS, with the search for lower states, in our DFT code, 5 runs (169 atoms): 42 to 60 s each on one H100.", "HSE06 saddle search and single point, in our DFT code, 2 runs (169 atoms): 790 to 1,507 s each on 16 vCPUs (AMD EPYC, Intel Xeon).", "r²SCAN relaxation and single point, in our DFT code, 4 runs (169 atoms): 172 to 389 s each on 8 vCPUs (AMD EPYC, Intel Xeon).", "single points in HSE06, DD-PBE0, HISS, with the search for lower states, in our DFT code, 3 runs (169 atoms): 633 to 823 s each on 16 vCPUs (AMD EPYC).", "HSE06 relaxation and single point, in our DFT code, 4 runs (169 atoms): 22 to 25 s each on one H100.", "the whole cell's rough r²SCAN force constants, by finite differences, in our DFT code, 4 runs (169 atoms): 12,496 to 20,762 s each on 4 vCPUs (AMD EPYC, Intel Xeon).", "HSE06 saddle search and single point, in our DFT code, 2 runs (169 atoms): 32 s each on one H100.", "the whole cell's rough r²SCAN force constants, by finite differences, in our DFT code, 4 runs (169 atoms): 184 to 221 s each on one H100.", "single points in r²SCAN, HSE06, DD-PBE0, HISS, with the search for lower states, in our DFT code, 4 runs (169 atoms): 41 to 45 s each on one H100."]}